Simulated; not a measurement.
{"formula": "Be2TeS", "space_group": "I-42d", "property": "point defect", "of": {"defect": "N on S's site"}, "method": {"name": "HSE06 supercell at one k-point, with the atoms held where r²SCAN left them after a search in PBEsol, and corrected for its size", "program": "VASP 6.6.1, with our DFT code for the band gap and the permittivities, and pydefect 0.10.1 for the correction", "known_error": "Only two deep acceptors' levels were checked, which were 0.06 and 0.13 eV deeper than measured; it binds localised holes less deeply than our study in r²SCAN, by up to 2 eV in the widest gaps."}, "notes": ["Charges from +1 to −1 were calculated, in a supercell of 48 atoms whose images lie 9.8 Å apart. There, at one mean-value k-point, away from Γ, VASP relaxed nine defect structures with PBEsol, and then, with r²SCAN, the best at each charge that the defect held. A relaxation stops, often at its first step in the second functional, once it is predicted to gain under 4 meV more in the first or 8 meV in the second, and that gain is counted. One that runs out of steps may have up to 50 meV left. The size correction (after Kumagai and Oba) uses a static permittivity of 8.0 to 8.1 by axis.", "Only the nearest neighbours are listed, so longer bonds may be left out.", "The remaining notes are on the crystal's structure and ground state.", "The gap in r²SCAN is typically 20 to 30% too narrow, by our tests.", "With spin–orbit coupling a gap in r²SCAN is usually too narrow, so it needn't be nearer the real one than the gap without."], "caution": "Some of these results are doubtful; see the notes after them.", "values": {"host_band_gap_eV": 2.99, "stable_charges": [0, -1], "further_charges_may_be_stable": true, "transition_levels": [{"charges": "0/-1", "above_valence_band_eV": null, "below_conduction_band_eV": null}]}, "structure": {"cell": {"a": 5.266, "c": 10.492}, "sites": [["Be", "8d", 0.2965, 0.25, 0.125], ["Te", "4a", 0, 0, 0], ["S", "4b", 0, 0, 0.5]], "relaxed_in": "r²SCAN", "starting_structure": "a calculated one from the Alexandria database"}, "ground_state": {"method": "r²SCAN", "program": "our DFT code", "energy_above_hull_meV_per_atom": 72, "magnetic_order": "none"}, "notes_on_the_results": {"notes": ["VASP then ran HSE06 on two of the defect's structures and on the perfect cell, with the atoms held. Those are the states that were stable in r²SCAN or might become so, and the hybrid hasn't tested any other charge. The valence-band top is the perfect cell's highest level, moved by r²SCAN's step from its k-point to the true top, and the gap of 3.0 eV is HSE06's by our DFT code. These values leave out spin–orbit coupling, which narrows the ground state's gap by 0.12 eV.", "As the Fermi level rises through the gap, the defect's charge goes from 0 to −1. (0/−1) isn't settled: at a charge of 0, the study in r²SCAN, with self-interaction taken out, traps its hole, and the hybrid binds it less than that study does, and by under 0.6 eV if at all, on a structure from that study. It isn't known whether the defect can turn positive.", "Counting from the valence-band top, the study from r²SCAN's energies, in the same gap, has (0/−1) at 0.48 eV. That study's energy at a charge of 0 isn't plain r²SCAN's, whose self-interaction tends to spread a carrier. The trapped hole's energy is taken from its orbital, as calculated in the same structure without that carrier.", "At a charge of −1, it has 4 Be at 1.69 Å, where S had 4 Be at 2.15 Å.", "With self-interaction taken out, the study in r²SCAN traps a hole 0.48 eV from the valence-band top, at a charge of 0. Methods can differ by half an eV or more on such a carrier, even on one structure.", "These further numbers aren't settled. A state at a charge of 0 isn't counted, since a carrier is bound less than in r²SCAN with its self-interaction taken out. If it is counted, then by HSE06's own states, at 0 and −1, (0/−1) lies 0.30 eV above the valence-band top. The energy of so spread a hole depends on the cell. At its one k-point, the perfect crystal's highest filled level lies 0.26 eV below the valence-band top, and the hole gains up to 0.15 eV by exchange with itself.", "No starting structure put a second hole into the first one's distortion, so a state with two may lie lower than any here, which would deepen its level or add one.", "HSE06 often makes so wide a gap too narrow, by a few tenths of an eV or, in the widest, by over 2 eV, so levels may lie further from one edge or both than is given, and one just inside the true gap may be missed."]}, "run_times": {"this_property": ["Our DFT code, HSE06 single point with band energies (8 atoms, 75 k-points, bands at 1 k-point): 39 s on 16 vCPUs (Intel Xeon).", "Our DFT code, r²SCAN single point with band energies (8 atoms, 147 k-points, bands at 4 k-points): 8 s on 4 vCPUs (Intel Xeon).", "Our DFT code, r²SCAN DFPT Γ-point phonons, permittivity and Born charges with their ground state (8 atoms, 5×5×5 k-mesh, further k-points of its own for the field's response): 18 s on 16 vCPUs (AMD EPYC).", "pydefect, finite-size charge corrections, 16 runs: 2 to 4 s each on 4 vCPUs (Intel Xeon), summing to 42 s.", "Its runs, timed or not, include those on the perfect crystal, and the semilocal search for the defect's structures."]}}